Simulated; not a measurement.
{"title": "On bare amorphous HfO₂, Htfac hands one tfac to one Hf atom, while the rest of it bonds to an O atom", "sort": "barrier of a ligand's transfer to an oxide", "process": "A model of a step in thermal atomic layer etching. Materials and reagents are varied systematically, so this pair needn't be a known or workable etch.", "equation": "O* + Htfac → O–H* + tfac*", "notation": "A star marks what is bound to the surface. Each gas is the one written molecule, though some would condense or form dimers, as those of Al and Ga do strongly. tfac is trifluoroacetylacetonate.", "surface": "bare amorphous HfO₂. The reacting atom is one of the top Hf atoms, chosen for its low coordination. It starts with 5 O as neighbours. Only paths that hand the ligand to that atom were searched.", "series": [{"series": "On oxides, Htfac hands one tfac to a metal atom, while the rest of it bonds to an O atom", "what_changes": "the surface", "here": "bare amorphous HfO₂"}, {"series": "On bare amorphous HfO₂, HL hands one L to one Hf atom, while the rest of it bonds to an O atom", "what_changes": "the ligand L", "here": "tfac"}], "method": {"slab": "The slab was cut from a glass that the learned potential PET-MAD-S 1.6 quenched from the melt, and that r²SCAN+rVV10 relaxed to zero stress. Its lower part is held, and carries three split water molecules. That potential placed the water, and annealed the slab, and r²SCAN+rVV10 then chose among several forms. For this record DFT relaxed all but the 49 held atoms of the slab's 93 (Hf₂₈H₆O₅₉), in a periodic cell of 11.05 by 10.82 Å at 92° (1.19 nm²) that is 30 Å high.", "dft": "Plane-wave PAW DFT, with a cutoff of 570 eV (around which the plane waves fade out), the Γ point alone, Gaussian smearing of 0.02 eV and a dipole correction. Each gas is one molecule in a box, at the same cutoff. Structures were converged on r²SCAN+rVV10's own forces, to 0.03 eV/Å unless a doubt says otherwise, by our optimiser, in which a learned potential only chooses the next point. Each energy is then a single point with a search for lower electronic states, magnetic ones included. The values in HSE06-D3(BJ), rev-vdW-DF2, RPBE and ωB97M-V are such single points on r²SCAN+rVV10's structures, and not those methods' own minima or saddles. RPBE has no dispersion term, so can put a state that dispersion binds, as it does a large adsorbed molecule, far too high.", "search": "Paths were searched with the potential PET-MAD (PET-MAD-S 1.6, learned from r²SCAN without spin), with D3(BJ) added. From 16 choices of reacting atoms it relaxed 224 poses with the bonds half made, tried to climb from 35 of them to saddles, and drove the bonds from 20 other starts, and found 27 paths, repeats included. The choices were of these sorts: H goes to a bridging O of the same Hf atom; H goes to a bridging O that isn't bonded to that Hf atom. One of the lowest paths was then tried in DFT. A lower path, or another reaction altogether, may exist. Any barrier between the gas and the path's start wasn't searched for in DFT."}, "known_errors": ["This sort of step hasn't been checked against measurements on surfaces.", "A search with twice the effort and another seed led DFT to a highest saddle or a product over 0.1 eV lower in 8 of 28 repeated cases (by up to 1.19 eV), and to another sort of outcome in 3. On bare oxides alone, it found a lower one in 4 of 7. A finer k-mesh changed 14 cases' energies by 0.003 eV on average (0.4% of their mean size), and by at most 0.01.", "Molecules and crystals passed our check of the changes between like cases, against measured or tabulated enthalpies, which include the vibrations that these energies lack. r²SCAN+rVV10's mean errors, with their shares of the enthalpies' mean size, were 0.17 eV (5%) for 19 sublimations of halides, 0.10 eV (9%) for 13 gaseous dimers and adducts, 0.31 eV (33%) for 9 gas reactions that each exchange two to four F for Cl (half of it from InF₃ alone) and 0.33 eV (35%) for 4 reactions that form gaseous acetylacetonates. In the first two groups its values mostly lie above the enthalpies. On r²SCAN+rVV10's structures the four shares were 4, 8, 50 and 52% in HSE06-D3(BJ); 11, 10, 39 and 46% in rev-vdW-DF2; 43, 42, 41 and 53% in RPBE; 4, 5, 35 and 24% in ωB97M-V.", "Energies are electronic ones, extrapolated to no smearing, with no zero-point, thermal or entropy terms and no spin–orbit coupling. They hold for this slab and coverage, and the slab's size wasn't varied for this case."], "doubts": ["This is one patch of 1.2 nm² of one glass, whose sites differ from each other and from other patches'.", "Some of these results are doubtful; see the notes after them."], "reacting_bonds": {"site_and_mechanism": "H goes to a bridging O that isn't bonded to that Hf atom", "bonds_to_form": ["O104–Hf84", "H94–O82"], "bonds_to_break": ["H94–O104"]}, "outcome": "No barrier was found along this path. DFT followed it downhill to the reacted state. It starts 0.05 eV above the reactants apart, with the gas's nearest atom 2.5 Å from one of the surface's. The gas can also stay whole, as the adsorbed complex, and the barrier from that is unknown.", "values": [{"quantity": "barrier from the path's start to its end", "definition": "No saddle was found, in r²SCAN+rVV10. The other methods didn't test that.", "eV": {"r²SCAN+rVV10": 0.0}}, {"quantity": "adsorption energy", "definition": "The energy of the adsorbed complex less that of the reactants apart. It's negative where the gas binds, before it reacts. Only places near the reacting sites were searched.", "eV": {"r²SCAN+rVV10": -1.78, "HSE06-D3(BJ)": -1.71, "rev-vdW-DF2": -1.47, "RPBE": -0.31, "ωB97M-V": -1.85}, "agreement": "The slab's 4 methods with dispersion agree on the sign, and span 0.38 eV, or 21% of r²SCAN+rVV10's value. RPBE, without dispersion, has the same sign as r²SCAN+rVV10."}, {"quantity": "reaction energy", "definition": "The energy of the path's end less that of the reactants apart. It's negative where the step releases energy. The product is the minimum in which this path ends, and may not be the lowest.", "eV": {"r²SCAN+rVV10": -3.22, "HSE06-D3(BJ)": -3.24, "rev-vdW-DF2": -2.75, "RPBE": -1.42, "ωB97M-V": -3.38}, "agreement": "The slab's 4 methods with dispersion agree on the sign, and span 0.63 eV, or 20% of r²SCAN+rVV10's value. RPBE, without dispersion, has the same sign as r²SCAN+rVV10."}, {"quantity": "reaction energy once the surface has settled", "definition": "The same equation's energy, with the surface after in the lowest form that a separate search found for the ligand on that atom. It was relaxed by DFT, at a cutoff of 570 eV throughout, and no path to it was calculated. This record's doubts don't cover that form. The surface's own O may have changed sites or bonds in it.", "eV": {"r²SCAN+rVV10": -3.31, "rev-vdW-DF2": -2.83, "RPBE": -1.54, "HSE06-D3(BJ)": -3.29, "ωB97M-V": -3.45}, "agreement": "The slab's 4 methods with dispersion agree on the sign, and span 0.62 eV, or 19% of r²SCAN+rVV10's value. RPBE, without dispersion, has the same sign as r²SCAN+rVV10."}], "states": {"about": "All of these are r²SCAN+rVV10's, unless a key names another method. An atom's number is its place in the cell, and a bonded neighbour is any atom within about 1.3 times the sum of the covalent radii, which at a saddle can be a mere contact. Energies count from the surface before the step, with any arriving gas far away. Stiff vibrations are the harmonic ones above 1300 cm⁻¹, of the atoms around the reacting bonds alone. A slab's gap and edges are those of the whole thin slab at its k-points, surface states and underside included, so they aren't the material's own. Where a molecule has no bound empty level, its LUMO is a state of its box. The dipole is the whole cell's, and is positive where its positive end is on top.", "in_order": [{"state": "the surface before the step", "is": "a minimum", "bonded_neighbours_Å": {"O82": "Hf64 1.97, Hf74 2.01", "Hf84": "O68 2.01, O83 2.01, O54 2.02, O81 2.06, O78 2.22"}, "bader_charges_e": {"O82": -1.26, "Hf84": 2.67}, "gap_eV": {"r²SCAN+rVV10": 4.29, "HSE06-D3(BJ)": 5.35}, "band_edges_from_the_vacuum_eV": {"r²SCAN+rVV10": {"highest_filled": -7.09, "lowest_empty": -2.8}, "HSE06-D3(BJ)": {"highest_filled": -7.79, "lowest_empty": -2.43}}, "dipole_e_Å": -0.37}, {"state": "the arriving gas", "is": "a molecule of C₅H₅O₂F₃", "lengths_Å": {"H94–O104": 1.02}, "stiff_vibrations_per_cm": [1387, 1580, 2753], "bonded_neighbours_Å": {"H94": "O104 1.02", "O104": "H94 1.02, C102 1.31"}, "bader_charges_e": {"H94": 0.65, "O104": -1.19}, "homo_lumo_gap_eV": {"r²SCAN+rVV10": 3.8, "HSE06-D3(BJ)": 4.66}}, {"state": "the adsorbed complex", "is": "a minimum off the path, the lowest that was found with the gas whole, which may lie at another site", "energy_eV": -1.78, "lengths_Å": {"H94–O104": 0.98, "O95–Hf84": 2.19, "C96–Hf84": 3.23}, "stiff_vibrations_per_cm": [1422, 1428, 3433], "bonded_neighbours_Å": {"Hf84": "O68 2.01, O81 2.07, O83 2.10, O54 2.11, O95 2.19, O78 2.21", "H94": "O104 0.98", "O95": "C96 1.26, Hf84 2.19", "C96": "O95 1.26, C101 1.39, C97 1.54", "O104": "H94 0.98, C102 1.30"}, "bader_charges_e": {"Hf84": 2.72, "H94": 0.65, "O95": -1.25, "C96": 0.88, "O104": -1.18, "sum over the atoms from the gas": 0.04}, "gap_eV": {"r²SCAN+rVV10": 2.47, "HSE06-D3(BJ)": 3.51}, "dipole_e_Å": 0.36, "other_bonds_since_the_reactants": "Hf84–O95 formed"}, {"state": "the path's start", "is": "no minimum, but the point from which DFT's free relaxation began, as the potential's search placed it", "energy_eV": 0.05, "lengths_Å": {"O104–Hf84": 4.15, "H94–O82": 2.47, "H94–O104": 0.97}}, {"state": "the path's end", "is": "a minimum", "energy_eV": -3.22, "lengths_Å": {"O104–Hf84": 2.15, "H94–O82": 0.96, "H94–O104": 3.4}, "stiff_vibrations_per_cm": [1508, 3832], "bonded_neighbours_Å": {"O82": "H94 0.96, Hf74 2.17, Hf64 2.22", "Hf84": "O81 2.06, O68 2.11, O95 2.13, O104 2.15, O83 2.19, O54 2.23, O78 2.25", "H94": "O82 0.96", "O104": "C102 1.27, Hf84 2.15"}, "bader_charges_e": {"O82": -1.3, "Hf84": 2.76, "H94": 0.59, "O104": -1.25, "sum over the atoms from the gas": -0.13}, "gap_eV": {"r²SCAN+rVV10": 3.51, "HSE06-D3(BJ)": 4.47}, "dipole_e_Å": -0.08, "other_bonds_since_the_reactants": "Hf84–O95 formed"}]}, "structures": {"about": "Positions in Å of the reacting groups and the atoms that hold them, with the vacuum along +z. The minima and saddles are r²SCAN+rVV10's. The slab is periodic in its plane, so two bonded atoms may be printed a cell apart.", "the path's start": "O54 0.50 6.81 13.91; Hf64 2.31 10.16 14.94; O68 3.04 8.13 14.27; Hf74 4.62 11.88 16.33; O78 0.86 4.96 15.82; O81 3.36 5.31 15.55; O82 3.11 10.59 16.72; O83 1.00 8.48 15.93; Hf84 1.96 6.80 15.33; H94 2.55 9.36 18.79; O95 1.11 5.96 19.57; C96 1.79 6.05 20.57; C97 1.58 5.02 21.72; F98 1.21 5.66 22.85; F99 0.64 4.13 21.44; F100 2.72 4.35 22.00; C101 2.81 7.02 20.88; C102 3.04 8.17 20.18; C103 4.08 9.16 20.57; O104 2.31 8.48 19.11; H105 3.41 6.86 21.76; H106 4.78 9.31 19.74; H107 3.61 10.13 20.78; H108 4.64 8.84 21.45", "the path's end": "O54 0.49 6.85 14.00; Hf64 2.29 10.07 14.74; O68 3.00 8.12 14.23; Hf74 4.70 12.09 16.17; O78 0.93 4.87 15.80; O81 3.38 5.24 15.30; O82 3.11 10.71 16.70; O83 1.04 8.72 15.84; Hf84 2.06 6.80 15.59; H94 2.51 10.68 17.45; O95 1.24 6.72 17.55; C96 1.49 7.42 18.58; C97 0.30 7.47 19.55; F98 -0.76 8.01 18.93; F99 -0.04 6.24 19.95; F100 0.56 8.20 20.64; C101 2.66 8.07 18.88; C102 3.76 8.00 18.00; C103 5.12 8.43 18.43; O104 3.66 7.54 16.82; H105 2.78 8.55 19.84; H106 5.49 9.21 17.75; H107 5.13 8.80 19.45; H108 5.79 7.58 18.34"}, "notes_on_the_results": {"doubts": ["At the path's start the molecule's own hydrogen bond is already open. The barrier to that opening wasn't calculated, so this doesn't show that the gas reacts with none."]}, "run_times": ["search for a molecule's low forms with the learned potential OrbMol-v2 (15 atoms): 101 s on 8 vCPUs (AMD EPYC).", "search for the step's paths with the learned potential PET-MAD and D3(BJ) (108 atoms): 2,352 s on 16 vCPUs (AMD EPYC).", "r²SCAN+rVV10 relaxation, with the learned potential PET-MAD choosing the steps, 8 runs (93 to 108 atoms): 36 to 379 s each on 16 vCPUs (AMD EPYC, Intel Xeon).", "r²SCAN+rVV10 single point, with a search for lower electronic states, 10 runs (93 to 108 atoms): 109 to 356 s each on 16 vCPUs (AMD EPYC, Intel Xeon, Intel Xeon 6975P-C).", "r²SCAN+rVV10 relaxation of a molecule in the DFT code, with the learned potential PET-MAD choosing the steps (15 atoms): 207 s on 8 vCPUs (Intel Xeon).", "r²SCAN+rVV10 single point of a molecule in the DFT code, with a search for lower electronic states (15 atoms): 65 s on 8 vCPUs (AMD EPYC).", "r²SCAN+rVV10 search for saddles and their ends in the DFT code, with the learned potential PET-MAD choosing the steps (108 atoms): 445 s on 16 vCPUs (AMD EPYC).", "rev-vdW-DF2 single point of a molecule in the DFT code, with a search for lower electronic states (15 atoms): 43 s on 8 vCPUs (Intel Xeon).", "RPBE single point of a molecule in the DFT code, with a search for lower electronic states (15 atoms): 17 s on 8 vCPUs (AMD EPYC).", "HSE06-D3(BJ) single point of a molecule in the DFT code, with a search for lower electronic states, 2 runs (15 atoms): 9 to 19 s each on one H200.", "ωB97M-V single point of a molecule in the DFT code, with a search for lower electronic states, 2 runs (15 atoms): 18 to 22 s each on one H200.", "rev-vdW-DF2 single point, with a search for lower electronic states, 2 runs (93 to 108 atoms): 45 to 57 s each on 16 vCPUs (AMD EPYC).", "RPBE single point, with a search for lower electronic states, 2 runs (93 to 108 atoms): 38 to 55 s each on 16 vCPUs (AMD EPYC).", "HSE06-D3(BJ) single point, with a search for lower electronic states (93 atoms): 17 s on one H200.", "ωB97M-V single point, with a search for lower electronic states (93 atoms): 49 s on one H200.", "rev-vdW-DF2 single points on 2 structures in the DFT code, with a search for lower electronic states (108 atoms): 134 s on 16 vCPUs (AMD EPYC).", "RPBE single points on 2 structures in the DFT code, with a search for lower electronic states (108 atoms): 114 s on 16 vCPUs (AMD EPYC).", "HSE06-D3(BJ) single points on 2 structures in the DFT code, with a search for lower electronic states (108 atoms): 42 s on one H100.", "ωB97M-V single points on 2 structures in the DFT code, with a search for lower electronic states (108 atoms): 102 s on one H100.", "r²SCAN+rVV10 force constants by finite differences in the DFT code, 3 runs (93 to 108 atoms): 609 to 1,107 s each on 16 vCPUs (AMD EPYC, Intel Xeon).", "r²SCAN+rVV10 force constants by finite differences in the DFT code (15 atoms): 144 s on 8 vCPUs (Intel Xeon).", "search for low forms with the learned potential PET-MAD and D3(BJ), 4 runs (96 to 108 atoms): 1,976 to 2,325 s each on 16 vCPUs (AMD EPYC, Intel Xeon).", "search for low forms with the learned potential PET-MAD and D3(BJ) (93 atoms): 1,671 s on 32 vCPUs (AMD EPYC).", "HSE06-D3(BJ) single point, with a search for lower electronic states (108 atoms): 529 s on 16 vCPUs (AMD EPYC).", "ωB97M-V single point, with a search for lower electronic states (108 atoms): 1,906 s on 16 vCPUs (AMD EPYC).", "r²SCAN+rVV10 relaxation of a molecule in the DFT code, with the learned potential OrbMol-v2 choosing the steps (15 atoms): 47 s on 16 vCPUs (AMD EPYC).", "r²SCAN+rVV10 single point of a molecule in the DFT code, with a search for lower electronic states (15 atoms): 43 s on 16 vCPUs (AMD EPYC).", "rev-vdW-DF2 single point of a molecule in the DFT code, with a search for lower electronic states (15 atoms): 20 s on 16 vCPUs (AMD EPYC).", "RPBE single point of a molecule in the DFT code, with a search for lower electronic states (15 atoms): 10 s on 16 vCPUs (AMD EPYC)."]}